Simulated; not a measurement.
{"title": "First ligand exchange, on GaN(10-10), with one NH₂ on each top Ga and one H on each top N: SiH₃(NiPr₂) binds at N–H and loses NiPr₂ as HNiPr₂", "sort": "first ligand exchange", "process": "Steps of this sort occur in a precursor's half-cycle of atomic layer deposition. These molecules and this surface are one of many combinations that were calculated for comparison, and need not be a working process.", "equation": "N–H* + SiH₃(NiPr₂) → N–SiH₃* + HNiPr₂", "notation": "A star marks what is bound to the surface. NiPr₂ is diisopropylamido.", "surface": "GaN(10-10), with one NH₂ on each top Ga and one H on each top N", "molecules": ["SiH₃(NiPr₂), (diisopropylamino)silane (DIPAS)", "HNiPr₂, diisopropylamine"], "series": [{"series": "on several surfaces: SiH₃(NiPr₂) binds at X–H and loses NiPr₂ as HNiPr₂", "what_changes": "the surface", "here": "GaN(10-10), with one NH₂ on each top Ga and one H on each top N"}], "method": {"slab": "The slab was cut from the bulk crystal, with 4 bilayers and the same ending on its back. That and the lowest 2 bilayers are held. The best arrangements from annealing with the learned potential PET-MAD-S were at most 0.01 eV lower in DFT. The cell has r²SCAN+rVV10's own lattice constants. For this record DFT relaxed all but the 72 held atoms of the slab's 144 (Ga₄₈N₆₀H₃₆), in a periodic cell of 10.85 by 10.35 Å at 118° (0.99 nm²) that is 32.5 Å high. Any DFT that went into making the slab beforehand, as for its lattice constants, was done in our DFT code, another plane-wave PAW code.", "dft": "Plane-wave PAW DFT in VASP 6.6.1, with a cutoff of 500 eV, the Γ point alone, Gaussian smearing of 0.01 eV and a dipole correction. Each gas is one molecule in a box, at the same cutoff. The PAW datasets are VASP's C_GW_new, Ga_d, H_GW, N_GW_new and Si, whose projectors are applied in real space on slabs. Structures were converged on r²SCAN+rVV10's own forces, to 0.03 eV/Å unless a doubt says otherwise, by our optimiser, in which a learned potential only chooses the next point. Each energy is then a single point from a fresh start, with its total moment held at a whole number. Where a closed shell on a slab had orbitals that polarise easily, or a narrow gap, a start with opposed moments was tried too, and a triplet if that won, if the gap was narrow or, in r²SCAN+rVV10, if one atom had filled and empty levels close together. A molecule with a small gap was tried at other total moments. Other methods began from r²SCAN+rVV10's moments, and on a slab kept an open shell's total. The lowest state is given, and that search can miss a lower one. The values in HSE06-D3(BJ), rev-vdW-DF2 and RPBE are such single points on r²SCAN+rVV10's structures, and not those methods' own minima or saddles. RPBE has no dispersion term, so can put a state that dispersion binds, as it does a large adsorbed molecule, far too high. Short launches in RPBE start each run, seed its spins, and print the charges of r²SCAN+rVV10's orbitals, which they then hold still. Their energies and forces, of which VASP can warn, aren't used.", "search": "Paths were searched with the potential PET-MAD (PET-MAD-S 1.6, learned from r²SCAN without spin), with D3(BJ) added. From 9 choices of reacting atoms it relaxed 252 poses with the bonds half made, tried to climb from 33 of them to saddles, and drove the bonds from 20 other starts, and found 45 paths, repeats included. The choices were of these sorts: at an NH₂ bonded to one Ga, with that group's own hydrogen; at an NH bonded to three Ga, with that group's own hydrogen; at an NH₂ bonded to one Ga, with the proton of a neighbour, an NH₂ bonded to one Ga; at an NH bonded to three Ga, with the proton of a neighbour, an NH₂ bonded to one Ga; at an NH₂ bonded to one Ga, with the proton of a neighbour, an NH bonded to three Ga. A second learned potential made 192 further searches for saddles and relaxed 200 poses of the adsorbed gas. 5 of the lowest paths were then tried in DFT. Each saddle has a negative curvature in DFT, and was followed down on both sides. A lower path, or another reaction altogether, may exist. Any barrier between the gas and the path's start wasn't searched for in DFT.", "zero_point_terms": "They are harmonic, from the vibrations of 17 atoms at and around the reacting bonds, with all the others held. Each is for r²SCAN+rVV10's own states, and needn't suit a method whose value is between others. None is given for a value whose free molecule isn't wholly among those atoms. DFT's are from central differences of 0.03 Å, which soften the turning of an X–H, so that a free H₂'s or HF's reads up to about 200i cm⁻¹. "}, "known_errors": ["This sort of step missed our check against measurements. Against 4 measured apparent activation energies, of silanes with silica's OH and of water with Al–CH₃, with zero-point terms added, r²SCAN+rVV10 was off by 0.27 eV on average (31% of their mean size), and too low in 2. On the same structures the error was 0.26 eV (30%) in HSE06-D3(BJ), 0.28 eV (33%) in rev-vdW-DF2, 0.48 eV (56%) in RPBE. Of 5 differences over 0.3 eV between those cases, r²SCAN+rVV10 had the right sign in 3, and was off by 0.45 eV (55%) on average. One reference was measured in supercritical CO₂, and one is our slope through two measured rates. No barrier of a metal precursor, or on a nitride, was checked. As a rough test of energies, one molecule's ligand exchanges in r²SCAN+rVV10 released this share of a whole cycle's measured heat, which includes the film's condensation: 72% for Al₂O₃. These checks, and any counts of repeated searches, are from calculations in our DFT code, another code. On our DFT code's structures for 81 cases, VASP's barriers and energies differed from that code's by a mean 0.016 eV in r²SCAN+rVV10 (1.4% of their mean size), by 0.009 eV or less in HSE06-D3(BJ) and RPBE (under 1%), and by 0.031 eV in rev-vdW-DF2 (3%). In the 38 quickest of 64 cases that were repeated whole, r²SCAN+rVV10's values differed by a median 0.013 eV (1%). But three of those searches ended with another path or site, and had values up to fourfold, or 1.5 eV, apart.", "In 97 random steps of this kind, searched with one potential, a second search with twice the tries found a path more than 0.1 eV lower, or one with no barrier, in 16, where barriers averaged 0.9 eV. Three slower ones hadn't ended, and neither search can find a mechanism that wasn't among its routes.", "In our DFT code, a finer k-mesh moved barriers and reaction energies by under 0.01 eV on average (under 1%), and by 0.17 eV at most.", "Energies are electronic ones, extrapolated to no smearing, with no zero-point, thermal or entropy terms and no spin–orbit coupling. They hold for this slab and coverage, and the slab's size wasn't varied for this case."], "doubts": ["Some of these results are doubtful; see the notes after them."], "reacting_bonds": {"site_and_mechanism": "at an NH₂ bonded to one Ga, with the proton of a neighbour, an NH₂ bonded to one Ga", "bonds_to_form": ["H104–N152", "Si145–N109"], "bonds_to_break": ["N103–H104"], "pairs_that_the_search_drew_together": ["H111–N103"], "bonds_free_to_break_or_stay": ["Si145–N152", "N109–H111"]}, "outcome": "Three saddles were found on the path.", "values": [{"quantity": "barrier", "definition": "The energy of saddle 1 less that of the adsorbed complex. It's the path's largest rise from a minimum to a later saddle. The path itself starts 0.76 eV above the latter, and no barrier between those two was calculated.", "eV": {"r²SCAN+rVV10": 0.97, "HSE06-D3(BJ)": 0.93, "rev-vdW-DF2": 0.98, "RPBE": 1.42}, "agreement": "The slab's 3 methods with dispersion span 0.05 eV, or 5% of r²SCAN+rVV10's value.", "zero_point_term_to_add_eV": {"r²SCAN+rVV10": -0.08}}, {"quantity": "saddle's energy from the gas", "definition": "The energy of saddle 1 less that of the reactants apart. It's negative where the saddle lies below the gas's level.", "eV": {"r²SCAN+rVV10": 0.34, "HSE06-D3(BJ)": 0.24, "rev-vdW-DF2": 0.45, "RPBE": 1.79}, "agreement": "The slab's 3 methods with dispersion agree on the sign, and span 0.21 eV, or 62% of r²SCAN+rVV10's value. RPBE, without dispersion, has the same sign as r²SCAN+rVV10."}, {"quantity": "reverse barrier", "definition": "The energy of saddle 1 less that of the path's end. It's the largest such rise on the way back from the path's end.", "eV": {"r²SCAN+rVV10": 0.81, "HSE06-D3(BJ)": 0.83, "rev-vdW-DF2": 0.8, "RPBE": 1.29}, "agreement": "The slab's 3 methods with dispersion span 0.03 eV, or 4% of r²SCAN+rVV10's value.", "zero_point_term_to_add_eV": {"r²SCAN+rVV10": -0.08}}, {"quantity": "largest rise", "definition": "Each method's own largest rise from one state to a later one, between the reactants and the products, among the states that it calculated. In r²SCAN+rVV10 it's from the adsorbed complex to saddle 1.", "eV": {"r²SCAN+rVV10": 0.97, "HSE06-D3(BJ)": 0.93, "rev-vdW-DF2": 0.98, "RPBE": 1.79}, "agreement": "The slab's 3 methods with dispersion span 0.05 eV, or 5% of r²SCAN+rVV10's value.", "zero_point_term_to_add_eV": {"r²SCAN+rVV10": -0.08}}, {"quantity": "adsorption energy", "definition": "The energy of the adsorbed complex less that of the reactants apart. It's negative where the gas binds, before it reacts. Only places near the reacting sites were searched.", "eV": {"r²SCAN+rVV10": -0.63, "HSE06-D3(BJ)": -0.69, "rev-vdW-DF2": -0.52, "RPBE": 0.37}, "agreement": "The slab's 3 methods with dispersion agree on the sign, and span 0.17 eV, or 27% of r²SCAN+rVV10's value. RPBE, without dispersion, has the opposite sign to r²SCAN+rVV10."}, {"quantity": "reaction energy", "definition": "The energy of the products apart less that of the reactants apart. It's negative where the step releases energy. The surface after was relaxed from this path's end, and may not be in its lowest form.", "eV": {"r²SCAN+rVV10": -0.19, "HSE06-D3(BJ)": -0.27, "rev-vdW-DF2": -0.12, "RPBE": 0.01}, "agreement": "The slab's 3 methods with dispersion agree on the sign, and span 0.15 eV, or 79% of r²SCAN+rVV10's value."}, {"quantity": "reaction energy to the lowest product found", "definition": "The same equation's energy, to the lowest product of a separate search over sites and conformers, which a learned potential proposed and DFT relaxed. No path to that product was calculated. This case's series take this value. Its route or site, before it relaxed: at an NH₂ bonded to one Ga, with that group's own hydrogen. In it N109 is bonded to H111, Si145 and Ga89; Si145 is bonded to H146, H147, H148 and N109.", "eV": {"r²SCAN+rVV10": -0.36, "HSE06-D3(BJ)": -0.42, "rev-vdW-DF2": -0.29, "RPBE": -0.15}, "agreement": "The slab's 3 methods with dispersion agree on the sign, and span 0.13 eV, or 36% of r²SCAN+rVV10's value. RPBE, without dispersion, has the same sign as r²SCAN+rVV10."}, {"quantity": "reaction energy before anything leaves", "definition": "The energy of the path's end less that of the reactants apart.", "eV": {"r²SCAN+rVV10": -0.47, "HSE06-D3(BJ)": -0.59, "rev-vdW-DF2": -0.35, "RPBE": 0.51}, "agreement": "The slab's 3 methods with dispersion agree on the sign, and span 0.24 eV, or 51% of r²SCAN+rVV10's value. RPBE, without dispersion, has the opposite sign to r²SCAN+rVV10."}, {"quantity": "desorption energy of what leaves", "definition": "The energy of the products apart less that of the path's end. It includes the surface's relaxation afterwards, and no barrier to it was searched for.", "eV": {"r²SCAN+rVV10": 0.28, "HSE06-D3(BJ)": 0.32, "rev-vdW-DF2": 0.23, "RPBE": -0.5}, "agreement": "The slab's 3 methods with dispersion agree on the sign, and span 0.09 eV, or 32% of r²SCAN+rVV10's value. RPBE, without dispersion, has the opposite sign to r²SCAN+rVV10."}], "rate_constants": {"about": "log₁₀ of rates in s⁻¹ over one saddle at one site, by harmonic transition-state theory. Each takes its method's energies, and r²SCAN+rVV10's quantum vibrations of the atoms that the zero-point terms cover, with those under 50 cm⁻¹ raised to that. The spread is that of the methods with dispersion. It isn't the whole error, since tunnelling, other paths, anharmonic motion and the other atoms' entropy are left out. None is given where a barrier is too low for the theory, or from a molecule that the method binds by under 3kT. They haven't been checked against measurements, and aren't rates of growth or etching.", "tables": [{"of": "From the adsorbed complex over saddle 1. The molecule can desorb instead, so this doesn't rank gases by how readily they react.", "rates": [{"celsius": 100, "log10_per_second": {"r²SCAN+rVV10": -0.1, "HSE06-D3(BJ)": 0.5, "rev-vdW-DF2": -0.2, "RPBE": null}, "spread_in_decades": 0.7}, {"celsius": 200, "log10_per_second": {"r²SCAN+rVV10": 2.3, "HSE06-D3(BJ)": 2.8, "rev-vdW-DF2": 2.3, "RPBE": null}, "spread_in_decades": 0.5}, {"celsius": 300, "log10_per_second": {"r²SCAN+rVV10": 3.9, "HSE06-D3(BJ)": 4.3, "rev-vdW-DF2": 3.8, "RPBE": null}, "spread_in_decades": 0.5}, {"celsius": 400, "log10_per_second": {"r²SCAN+rVV10": 5.0, "HSE06-D3(BJ)": 5.3, "rev-vdW-DF2": 4.9, "RPBE": null}, "spread_in_decades": 0.4}]}, {"of": "Backwards from the path's end over saddle 1. The molecule can desorb instead, so this doesn't rank gases by how readily they react.", "rates": [{"celsius": 100, "log10_per_second": {"r²SCAN+rVV10": 1.6, "HSE06-D3(BJ)": 1.3, "rev-vdW-DF2": 1.7, "RPBE": null}, "spread_in_decades": 0.4}, {"celsius": 200, "log10_per_second": {"r²SCAN+rVV10": 3.6, "HSE06-D3(BJ)": 3.3, "rev-vdW-DF2": 3.7, "RPBE": null}, "spread_in_decades": 0.4}, {"celsius": 300, "log10_per_second": {"r²SCAN+rVV10": 4.8, "HSE06-D3(BJ)": 4.6, "rev-vdW-DF2": 4.9, "RPBE": null}, "spread_in_decades": 0.3}, {"celsius": 400, "log10_per_second": {"r²SCAN+rVV10": 5.7, "HSE06-D3(BJ)": 5.5, "rev-vdW-DF2": 5.8, "RPBE": null}, "spread_in_decades": 0.3}]}]}, "notes": ["Where two minima follow each other on the path, the saddle between them wasn't located. They can differ in conformation or in bonding.", "HSE06-D3(BJ)'s exact exchange is on VASP's coarser grid (PRECFOCK = Fast). "], "states": {"about": "All of these are r²SCAN+rVV10's, unless a key names another method. An atom's number is its place in the cell, and a bonded neighbour is any atom within about 1.3 times the sum of the covalent radii, which at a saddle can be a mere contact. Energies count from the surface before the step, with any arriving gas far away. An imaginary wavenumber is from DFT's curvature along a direction that the optimiser's model gave, so its size is roughly a lower limit. Stiff vibrations are the harmonic ones above 1300 cm⁻¹, of the atoms around the reacting bonds alone. A slab's gap and edges are those of the whole thin slab at its k-points, surface states and underside included, so they aren't the material's own. Where a molecule has no bound empty level, its LUMO is a state of its box. The dipole is the whole cell's, and is positive where its positive end is on top. Bader's charges are from VASP's smooth valence density, in basins that critic2 found, and in tests lay up to 0.23 e from those of our DFT code (about 6% of Si's, and 10% of H's). ", "in_order": [{"state": "the surface before the step", "is": "a minimum", "lengths_Å": {"N103–H104": 1.02, "H111–N103": 2.25, "N109–H111": 1.02}, "stiff_vibrations_per_cm": [1561, 1585, 3396, 3409, 3509, 3513], "bonded_neighbours_Å": {"N103": "H104 1.02, H105 1.02, Ga87 1.89", "H104": "N103 1.02", "H111": "N109 1.02"}, "bader_charges_e": {"N103": -1.41, "H104": 0.4, "N109": -1.41, "H111": 0.44}, "gap_eV": {"r²SCAN+rVV10": 2.56, "HSE06-D3(BJ)": 3.57}, "band_edges_from_the_vacuum_eV": {"r²SCAN+rVV10": {"highest_filled": -5.09, "lowest_empty": -2.53}, "HSE06-D3(BJ)": {"highest_filled": -5.75, "lowest_empty": -2.18}}, "dipole_e_Å": 0.3}, {"state": "the arriving gas", "is": "a molecule of SiC₆H₁₇N", "lengths_Å": {"Si145–N152": 1.72}, "stiff_vibrations_per_cm": [1367, 1401, 2144, 2209, 2221, 2992, 3025], "bonded_neighbours_Å": {"Si145": "H147 1.48, H148 1.48, H146 1.49, N152 1.72", "N152": "C150 1.47, C153 1.47, Si145 1.72"}, "bader_charges_e": {"Si145": 2.74, "N152": -1.56}, "homo_lumo_gap_eV": {"r²SCAN+rVV10": 4.94, "HSE06-D3(BJ)": 5.33}}, {"state": "the adsorbed complex", "is": "a minimum off the path, the lowest that was found with the gas whole, which may lie at another site", "energy_eV": -0.63, "lengths_Å": {"Si145–N152": 1.73, "Si145–N106": 3.06, "Si145–H104": 2.76}, "bonded_neighbours_Å": {"H104": "N103 1.02", "N106": "H108 1.02, H107 1.02, Ga88 1.89", "Si145": "H147 1.48, H148 1.48, H146 1.49, N152 1.73", "N152": "C150 1.47, C153 1.47, Si145 1.73"}, "bader_charges_e": {"H104": 0.43, "N106": -1.41, "Si145": 2.72, "N152": -1.53, "sum over the atoms from the gas": -0.01}, "gap_eV": {"r²SCAN+rVV10": 2.57, "HSE06-D3(BJ)": 3.58}, "dipole_e_Å": 0.46}, {"state": "the path's start", "is": "a minimum", "energy_eV": 0.13, "lengths_Å": {"H104–N152": 3.83, "Si145–N109": 1.89, "N103–H104": 1.01, "H111–N103": 1.88, "Si145–N152": 1.78, "N109–H111": 1.05}}, {"state": "saddle 1", "is": "a saddle", "energy_eV": 0.34, "lengths_Å": {"H104–N152": 3.61, "Si145–N109": 1.83, "N103–H104": 1.02, "H111–N103": 1.29, "Si145–N152": 1.8, "N109–H111": 1.34}, "angles_deg": {"N103–H104–N152": 60, "Si145–N152–H104": 86, "N152–Si145–N109": 119, "H111–N109–Si145": 96}, "imaginary_wavenumber_per_cm": 998, "bonded_neighbours_Å": {"N103": "H104 1.02, H105 1.02, H111 1.29, Ga87 1.94", "H104": "N103 1.02", "H111": "N103 1.29, N109 1.34", "Si145": "H147 1.54, H146 1.54, H148 1.60, N152 1.80, N109 1.83", "N152": "C150 1.48, C153 1.48, Si145 1.80"}, "bader_charges_e": {"N103": -1.36, "H104": 0.42, "N109": -1.64, "H111": 0.5, "Si145": 2.84, "N152": -1.44}, "gap_eV": {"r²SCAN+rVV10": 1.93, "HSE06-D3(BJ)": 2.89}, "dipole_e_Å": 0.01}, {"state": "intermediate 1", "is": "a minimum", "energy_eV": 0.16, "lengths_Å": {"H104–N152": 3.33, "Si145–N109": 1.77, "N103–H104": 1.02, "H111–N103": 1.03, "Si145–N152": 1.85, "N109–H111": 2.18}}, {"state": "intermediate 2", "is": "a minimum", "energy_eV": 0.0, "lengths_Å": {"H104–N152": 1.73, "Si145–N109": 1.75, "N103–H104": 1.08, "H111–N103": 1.04, "Si145–N152": 1.84, "N109–H111": 4.51}}, {"state": "saddle 2", "is": "a saddle", "energy_eV": 0.04, "lengths_Å": {"H104–N152": 1.4, "Si145–N109": 1.74, "N103–H104": 1.23, "H111–N103": 1.04, "Si145–N152": 1.88, "N109–H111": 4.56}, "angles_deg": {"N103–H104–N152": 174, "Si145–N152–H104": 96, "N152–Si145–N109": 123, "H111–N109–Si145": 67}, "imaginary_wavenumber_per_cm": 673, "bonded_neighbours_Å": {"N103": "H105 1.02, H111 1.04, H104 1.23, Ga87 1.96", "H104": "N103 1.23", "H111": "N103 1.04", "Si145": "H146 1.54, H147 1.54, H148 1.60, N109 1.74, N152 1.88", "N152": "C153 1.49, C150 1.49, Si145 1.88"}, "bader_charges_e": {"N103": -1.39, "H104": 0.51, "N109": -1.71, "H111": 0.49, "Si145": 2.85, "N152": -1.36}, "gap_eV": {"r²SCAN+rVV10": 2.1, "HSE06-D3(BJ)": 2.93}, "dipole_e_Å": 0.16}, {"state": "intermediate 3", "is": "a minimum", "energy_eV": -0.17, "lengths_Å": {"H104–N152": 1.06, "Si145–N109": 1.73, "N103–H104": 1.76, "H111–N103": 1.02, "Si145–N152": 2.0, "N109–H111": 4.58}}, {"state": "saddle 3", "is": "a saddle", "energy_eV": -0.12, "lengths_Å": {"H104–N152": 1.03, "Si145–N109": 1.73, "N103–H104": 2.09, "H111–N103": 1.02, "Si145–N152": 2.35, "N109–H111": 4.37}, "angles_deg": {"N103–H104–N152": 155, "Si145–N152–H104": 95, "N152–Si145–N109": 125, "H111–N109–Si145": 77}, "bonded_neighbours_Å": {"N103": "H105 1.02, H111 1.02, Ga87 1.89", "H104": "N152 1.03", "H111": "N103 1.02", "Si145": "H147 1.51, H148 1.51, H146 1.53, N109 1.73, N152 2.35", "N152": "H104 1.03, C153 1.47, C150 1.47, Si145 2.35"}, "bader_charges_e": {"N103": -1.41, "H104": 0.46, "N109": -1.73, "H111": 0.45, "Si145": 2.73, "N152": -1.22}, "gap_eV": {"r²SCAN+rVV10": 2.57, "HSE06-D3(BJ)": 3.58}, "dipole_e_Å": 0.5}, {"state": "intermediate 4", "is": "a minimum", "energy_eV": -0.46, "lengths_Å": {"H104–N152": 1.02, "Si145–N109": 1.71, "N103–H104": 2.64, "H111–N103": 1.02, "Si145–N152": 3.84, "N109–H111": 4.32}}, {"state": "the path's end", "is": "a minimum", "energy_eV": -0.47, "lengths_Å": {"H104–N152": 1.02, "Si145–N109": 1.71, "N103–H104": 2.78, "H111–N103": 1.02, "Si145–N152": 3.68, "N109–H111": 4.31}, "bonded_neighbours_Å": {"N103": "H105 1.01, H111 1.02, Ga87 1.87", "H104": "N152 1.02", "H111": "N103 1.02", "Si145": "H147 1.48, H148 1.49, H146 1.50, N109 1.71", "N152": "H104 1.02, C153 1.46, C150 1.47"}, "bader_charges_e": {"N103": -1.42, "H104": 0.4, "N109": -1.79, "H111": 0.45, "Si145": 2.74, "N152": -1.16}, "gap_eV": {"r²SCAN+rVV10": 2.51, "HSE06-D3(BJ)": 3.59}, "dipole_e_Å": 0.33}, {"state": "the surface after the step", "is": "a minimum", "lengths_Å": {"Si145–N109": 1.71, "H111–N103": 1.02, "N109–H111": 4.25}, "stiff_vibrations_per_cm": [1549, 2136, 2184, 2201, 3427, 3474, 3546], "bonded_neighbours_Å": {"N103": "H105 1.01, H111 1.02, Ga87 1.87", "H111": "N103 1.02", "Si145": "H148 1.49, H147 1.49, H146 1.50, N109 1.71"}, "bader_charges_e": {"N103": -1.41, "N109": -1.77, "H111": 0.44, "Si145": 2.74}, "gap_eV": {"r²SCAN+rVV10": 2.57, "HSE06-D3(BJ)": 3.58}, "band_edges_from_the_vacuum_eV": {"r²SCAN+rVV10": {"highest_filled": -5.34, "lowest_empty": -2.76}, "HSE06-D3(BJ)": {"highest_filled": -5.98, "lowest_empty": -2.4}}, "dipole_e_Å": 0.17}, {"state": "the leaving gas", "is": "a molecule of C₆H₁₅N", "lengths_Å": {"H104–N152": 1.02}, "stiff_vibrations_per_cm": [1304, 1329, 1340, 1485, 2900, 3007, 3445], "bonded_neighbours_Å": {"H104": "N152 1.02", "N152": "H104 1.02, C153 1.46, C150 1.46"}, "bader_charges_e": {"H104": 0.37, "N152": -1.14}, "homo_lumo_gap_eV": {"r²SCAN+rVV10": 5.0, "HSE06-D3(BJ)": 5.44}}]}, "structures": {"about": "Positions in Å of the reacting groups and the atoms that hold them, with the vacuum along +z. The slab is periodic in its plane, so two bonded atoms may be printed a cell apart. The minima and saddles are r²SCAN+rVV10's."}, "notes_on_the_results": {"doubts": ["The path's start lies 0.76 eV above the adsorbed complex. No path up to it was converged, so a higher saddle may lie there. Or a much easier way may start from that complex."]}, "run_times": ["search for the step's paths with the learned potential PET-MAD and D3(BJ) (169 atoms): 7,939 s on 16 vCPUs (AMD EPYC).", "first guesses at the step's saddles with the learned potential PET-MAD and D3(BJ) (169 atoms): 869 s on 16 vCPUs (AMD EPYC).", "searches for saddles and their ends with a learned potential, and not DFT, 3 runs (169 atoms): 36 to 263 s each on one shared H100.", "turning groups about their bonds, with no energies: 3 s on 4 vCPUs (Intel Xeon).", "relaxations with a learned potential, and not DFT, 2 runs (147 to 169 atoms): 23 to 48 s each on one shared H100.", "checks of the proposed structures with the learned potential PET-MAD and D3(BJ), 2 runs (169 atoms): 130 to 498 s each on 8 vCPUs (AMD EPYC, Intel Xeon).", "r²SCAN+rVV10 relaxation in VASP, with the learned potential PET-MAD choosing the steps, 10 runs (144 to 169 atoms): 508 to 1,085 s each on 32 vCPUs (AMD EPYC, Intel Xeon).", "r²SCAN+rVV10 single point in VASP, after a rough start in RPBE, 19 runs (144 to 169 atoms): 299 to 1,709 s each on 32 vCPUs (AMD EPYC, Intel Xeon).", "r²SCAN+rVV10 relaxation of a molecule in VASP, with the learned potential PET-MAD choosing the steps, 3 runs (22 to 25 atoms): 183 to 618 s each on 8 vCPUs (AMD EPYC, Intel Xeon).", "r²SCAN+rVV10 single point of a molecule in VASP, after a rough start in RPBE, 3 runs (22 to 25 atoms): 157 to 354 s each on 8 vCPUs (AMD EPYC, Intel Xeon).", "r²SCAN+rVV10 search for saddles and their ends in VASP, with the learned potential PET-MAD choosing the steps, 5 runs (169 atoms): 6,490 to 15,527 s each on 32 vCPUs (AMD EPYC).", "search for the lowest product with the learned potential PET-MAD and D3(BJ) (169 atoms): 450 s on 16 vCPUs (Intel Xeon).", "rev-vdW-DF2 single point in VASP, after a rough start in RPBE, 8 runs (144 to 169 atoms): 277 to 639 s each on 16 vCPUs (AMD EPYC, Intel Xeon).", "RPBE single point in VASP, after a rough start in RPBE, 8 runs (144 to 169 atoms): 250 to 587 s each on 16 vCPUs (AMD EPYC, Intel Xeon).", "HSE06-D3(BJ) single point in VASP, after a rough start in RPBE, 8 runs (144 to 169 atoms): 596 to 1,668 s each on 32 vCPUs (AMD EPYC, Intel Xeon).", "rev-vdW-DF2 single point of a molecule in VASP, after a rough start in RPBE, 2 runs (22 to 25 atoms): 95 to 179 s each on 8 vCPUs (AMD EPYC).", "RPBE single point of a molecule in VASP, after a rough start in RPBE, 2 runs (22 to 25 atoms): 53 to 101 s each on 8 vCPUs (AMD EPYC).", "HSE06-D3(BJ) single point of a molecule in VASP, after a rough start in RPBE, 2 runs (22 to 25 atoms): 69 to 85 s each on 8 vCPUs (AMD EPYC).", "r²SCAN+rVV10 force constants by finite differences in VASP, 7 runs (144 to 169 atoms): 6,328 to 31,538 s each on 32 vCPUs (AMD EPYC, Intel Xeon).", "r²SCAN+rVV10 force constants by finite differences in VASP, 2 runs (22 to 25 atoms): 2,183 to 5,791 s each on 8 vCPUs (AMD EPYC)."]}